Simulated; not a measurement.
{"formula": "In8As7P", "space_group": "F-43m", "property": "vacancy", "of": {"defect": "P vacancy", "charge": 0}, "method": {"name": "r²SCAN+rVV10 supercell, relaxed in a fixed cell", "program": "dft", "known_error": "In 25 pure metals the vacancy's energy was 0.3 eV from the measured one on average and up to 1.1 eV off, and five vacancies other than O's in compounds with a gap were 0.2 to 1.1 eV too low; no alloy or metallic compound was checked, and of magnetic compounds only two oxides, whose O vacancies were 0.3 and 0.9 eV too high."}, "notes": ["It is in a supercell of 64 atoms that repeats every 12.1 Å.", "In the compound the chemical potential of P is at most its element's, and wherever it is lower, the vacancy costs less by as much.", "This functional tends to spread electrons that may really be localised, with a distortion and a deep level, and no starting structure was made to localise one.", "Only the neutral defect was calculated, though in a crystal with a gap a charged one may cost less."], "caution": "Some of these results are doubtful; see the notes after them.", "values": {"formation_energy_with_its_atom_put_in_its_element_eV": 2.78, "element_as": "black P (space group Cmce; measured enthalpies usually start from red P or else from white P, which lies higher)", "change_of_net_moment_muB": null}, "structure": {"cell": {"a": 12.114}, "sites": [["In", "16e", 0.1251, 0.1251, 0.1251], ["In", "16e", 0.6228, 0.6228, 0.6228], ["As", "4a", 0, 0, 0], ["As", "24g", 0.5004, 0.25, 0.25], ["P", "4b", 0.5, 0.5, 0.5]], "relaxed_in": "r²SCAN+rVV10", "starting_structure": "an ordered model of a disordered alloy, made by putting other elements into a structure from the Materials Project or the Crystallography Open Database and relaxing it with the learned potential PET-OMat"}, "ground_state": {"method": "r²SCAN+rVV10", "program": "dft", "energy_above_hull_meV_per_atom": 2, "magnetic_order": "none"}, "notes_on_the_results": {"notes": ["Relaxing moves the nearest atoms: 4 In by 0.24 Å inwards on average.", "It has no moment in this cell, where both spins share an odd number of electrons equally, though a lone vacancy would have at least one unpaired. The crystal's gap in r²SCAN+rVV10 is 0.23 eV, and the vacancy leaves 1.0 electrons in the conduction band or near it. Electrons or holes crowd the band of so small a cell, and an estimate of that, 0.34 eV, has been taken off the energy. Even so, the vacancy's energy can lie 0.5 eV from a lone one's.", "A learned potential (PET-OMat) gave DFT its first guess, and found no other low minimum by pushing the atoms around this vacancy.", "The remaining notes are on the crystal's structure and ground state.", "In r²SCAN+rVV10, a gap as narrow as this crystal's is often half the real one, or less."]}, "run_times": {"this_property": ["The learned potential PET-OMat, relaxations of a supercell with a vacancy (63 atoms, 1 defect position): 26 s on 16 vCPUs (Intel Xeon).", "r²SCAN+rVV10 relaxation in a fixed cell, 2 runs (2×2×2 k-mesh, 4 steps): 35 s (64 atoms) and 37 s (63 atoms) on 16 vCPUs (AMD EPYC).", "r²SCAN+rVV10 single point, 4 runs (63 atoms): from 18 s (2×2×2 k-mesh) to 58 s (2×2×2 k-mesh, spin-polarised) on 16 vCPUs (AMD EPYC), summing to 2.7 min.", "r²SCAN+rVV10 single point, 2 runs (16 atoms): 19 s (32 k-points) and 28 s (108 k-points) on 4 vCPUs (AMD EPYC).", "Together these used 72 vCPU-minutes.", "Its runs, timed or not, include those on the perfect crystal, but not any shared ones behind its element's energy."]}}